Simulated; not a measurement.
{"formula": "GdPd2Al3", "space_group": "P6/mmm", "property": "electric field gradients and quadrupole couplings", "method": {"name": "r²SCAN", "program": "our DFT code", "known_error": "In our tests on 74 crystals, none a known magnet or with a U, 83 quadrupole couplings lay typically 10% from the measured ones, but small ones can be far off, and in four salts with nearly degenerate d orbitals Fe's Mössbauer splittings were mostly 1.6 to 3 times too large."}, "notes": ["The gradients are for atoms at rest. Vzz is the tensor's principal value of largest size. A coupling is the size of eQVzz/h, for the isotope's tabulated quadrupole moment Q (Stone, IAEA, INDC(NDS)-0833, 2021).", "Spin–orbit coupling is left out, which can move the gradients at and beside Gd. In our tests it moved some heavy elements' by next to nothing, and Bi's in Bi₂Se₃ by over half.", "The gradient at Pd is what is left of large parts that cancel. In our repeats of gradients over 0.3 × 10²¹ V/m² that passed our other checks, our DFT code's and VASP's sizes differed by over a quarter at 3 of 36 sites of Pd and 12 of 55 of Pt.", "The gradient at Gd is less sure than the known error says: in our tests on three metals, Gd's was 0.4 to 1.6 times the measured one.", "The gradients are those of the magnetic state, whose order, uneven filling of the orbitals or slight distortion can give a site a gradient or an asymmetry that the structure's symmetry forbids. Where it makes a site's atoms differ, the largest is given. An NQR line leaves out the hyperfine field of that order, which would split it.", "The remaining notes are on the crystal's structure and ground state.", "r²SCAN can choose the wrong magnetic order in a metal."], "caution": "Some of these results are doubtful; see the notes after them.", "values": {"sites": {"Gd": {"Vzz_1e21_V_per_m2": 12.5, "asymmetry": 0.01, "isotope": "155Gd", "quadrupole_coupling_size_MHz": 383, "highest_NQR_line_MHz": 192}, "Pd": {"Vzz_1e21_V_per_m2": -1.28, "asymmetry": 0.11, "isotope": "105Pd", "quadrupole_coupling_size_MHz": 20.5, "highest_NQR_line_MHz": 6.13}, "Al": {"Vzz_1e21_V_per_m2": -1.95, "asymmetry": 0.54, "Vzz_axis": "along c", "isotope": "27Al", "quadrupole_coupling_size_MHz": 6.92, "highest_NQR_line_MHz": 1.98}}}, "structure": {"cell": {"a": 5.386, "c": 4.212}, "sites": [["Gd", "1a", 0, 0, 0], ["Pd", "2c", "1/3", "2/3", 0], ["Al", "3g", 0.5, 0, 0.5]], "relaxed_in": "r²SCAN", "starting_structure": "a measured one from the Crystallography Open Database"}, "ground_state": {"method": "r²SCAN", "program": "our DFT code", "energy_above_hull_meV_per_atom": 0, "magnetic_order": "antiferromagnetic", "kind_of_order_is_decided_in_this_method": false}, "notes_on_the_results": {"notes": ["By Löwdin's projections, Al's p orbital along the axis of Vzz holds 0.91 electrons, and the two across it 0.74 each on average. These counts move charge from anions to cations, so they compare only between sites with like neighbours, and to about 0.03 electron. In our tests an imbalance of under 0.2 electron followed the gradient poorly.", "At Gd and Pd, a coarser mesh of k-points may change the gradient by up to a quarter, or by 0.04 × 10²¹ V/m² where it is small.", "The remaining notes are on the crystal's structure and ground state.", "The magnetic order is undecided, since the lowest states are too close to rank with confidence."]}, "run_times": {"this_property": ["Our DFT code, r²SCAN single point with electric field gradients, 2 runs (12 atoms, spin-polarised): 25 s (500 k-points) and 39 s (1,008 k-points) on 16 vCPUs (AMD EPYC).", "Our DFT code, r²SCAN single point (12 atoms, 600 k-points, spin-polarised): 40 s on 16 vCPUs (AMD EPYC).", "Together these used 28 vCPU-minutes."]}}